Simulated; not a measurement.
{"formula": "InNbO4", "space_group": "C2/m", "property": "electronic permittivity and Born charges", "method": {"name": "HSE06 perturbation theory, with the ions held, on the structure from r²SCAN", "program": "dft", "known_error": "In our tests of HSE06 on 19 crystals without moments, the electronic permittivity was typically 2% from the measured one, and at worst 35% too low."}, "notes": ["Those differ slightly, which adds to the error of any difference between the runs, and can by itself fail a check.", "The indices and the reflectance, at normal incidence, hold well below the gap and above the vibrations, and the polarisability is by Clausius and Mossotti's relation. A single permittivity is a mean over directions, and the single index and the reflectance follow from the mean electronic permittivity. The principal indices are listed lowest first, and the birefringence is their spread.", "Tensors have x along a and y in the plane of a and b, and a Born tensor is that of the atom at its site's listed position, with a row for each direction of the field. An element's sites are numbered in the structure's order.", "The structure's stability wasn't tested in HSE06.", "The remaining notes are on the crystal's structure and ground state.", "In a wide-gap oxide of Ti, V, Nb, Ta, Mo or W, the gap in r²SCAN is typically 0 to 15% below the measured edge of absorption, by our tests."], "caution": "Some of these results are doubtful; see the notes after them.", "values": {"electronic_permittivity": 3.92, "refractive_index": 1.98, "principal_refractive_indices": [1.912, 1.992, 2.031], "birefringence": 0.12, "reflectance_below_the_gap": 0.108, "electronic_polarisability_Å3_per_formula_unit": 10.1, "electronic_permittivity_tensor": [[3.77, 0, 0.15], [0, 4.13, 0], [0.15, 0, 3.86]], "born_charges_e": [{"site": "In", "mean": 3.7, "tensor": [[3.94, 0, -0.27], [0, 3.2, 0], [0.05, 0, 3.97]]}, {"site": "Nb", "mean": 6.03, "tensor": [[5.2, 0, 0.95], [0, 7.32, 0], [0.51, 0, 5.57]]}, {"site": "O1", "mean": -2.41, "tensor": [[-3.86, 0, -0.75], [0, -1.1, 0], [-0.78, 0, -2.28]]}, {"site": "O2", "mean": -2.18, "tensor": [[-0.93, 0, -0.27], [0, -1.17, 0], [0.03, 0, -4.44]]}, {"site": "O3", "mean": -2.34, "tensor": [[-2.69, 0, 0.35], [0, -2.47, 0], [0.16, 0, -1.86]]}, {"site": "O4", "mean": -2.8, "tensor": [[-1.66, 0, -0.02], [0, -5.77, 0], [0.04, 0, -0.97]]}]}, "structure": {"cell": {"a": 13.252, "b": 3.89, "c": 6.967, "beta": 107.35}, "sites": [["In", "4i", 0.1942, 0, 0.2986], ["Nb", "4i", 0.0985, 0, 0.7177], ["O", "4i", 0.0502, 0, 0.3695], ["O", "4i", 0.1312, 0, 0.9877], ["O", "4i", 0.2468, 0, 0.6472], ["O", "4i", 0.3731, 0, 0.3051]], "relaxed_in": "r²SCAN", "starting_structure": "a calculated one from the Open Quantum Materials Database"}, "ground_state": {"method": "r²SCAN", "program": "dft", "energy_above_hull_meV_per_atom": 45, "magnetic_order": "none"}, "notes_on_the_results": {"notes": ["The field's k-mesh was a little too coarse. So HSE06's response is corrected by two thirds of the change that r²SCAN shows from that mesh to a converged one, since HSE06's electronic permittivity changed by about that share in our tests. Uncorrected, the mean electronic permittivity is 3.87.", "The remaining notes are on the crystal's structure and ground state.", "The crystal lies 45 meV per atom above another structure of this formula, a measured one (COD 1524100) in space group P2/c."]}, "run_times": {"this_property": ["HSE06 single point (12 atoms, 16 k-points): 8 s on 16 vCPUs (AMD EPYC).", "HSE06 DFPT permittivity and Born charges with their ground state (12 atoms, 16 k-points): 4.2 min on 16 vCPUs (AMD EPYC).", "r²SCAN DFPT permittivity and Born charges with their ground state (12 atoms, 16 k-points): 67 s on 4 vCPUs (AMD EPYC).", "r²SCAN DFPT permittivity and Born charges with their ground state (12 atoms, 72 k-points, further k-points of its own for the field's response): 16 s on 16 vCPUs (AMD EPYC).", "Together these used 79 vCPU-minutes."]}}